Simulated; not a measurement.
{"formula": "SnVF4", "space_group": "C2/c", "property": "altermagnetism and spin splitting", "method": {"name": "r²SCAN+U (U = 1 eV on V)", "program": "dft", "known_error": "Its classing of a given order agreed with a second analysis for all 137 antiferromagnets in our tests, so it is as sure as the calculated order and structure."}, "notes": ["These values belong to the calculated collinear order, which may well not be the real one, and another order would have others.", "The values leave out spin–orbit coupling.", "The remaining notes are on the crystal's structure and ground state.", "In our tests on five chlorides and bromides, the gap in r²SCAN with a U was up to 1.5 eV too narrow. We have tested no fluoride, whose gap may be several eV too narrow.", "r²SCAN+U can choose the wrong magnetic order, or give one to a crystal that really has none."], "structure": {"cell": {"a": 7.306, "b": 11.229, "c": 5.229, "beta": 125.08}, "sites": [["Sn", "4e", 0, 0.1496, 0.25], ["V", "4e", 0, 0.5784, 0.25], ["F", "8f", 0.1511, 0.2871, 0.6437], ["F", "8f", 0.1977, 0.451, 0.2267]], "relaxed_in": "r²SCAN+U (U = 1 eV on V)", "starting_structure": "a calculated one from the Alexandria database"}, "values": {"is_altermagnet": false, "largest_spin_moment_within_a_sphere_μB": 2.25}, "ground_state": {"method": "r²SCAN+U", "program": "dft", "energy_above_hull_meV_per_atom": 106, "magnetic_order": "antiferromagnetic"}, "notes_on_the_results": {"notes": ["In the calculated order, spins are opposed in all of the V–V pairs at 3.15 Å. The real crystal's pattern can be another.", "It isn't an altermagnet, since an inversion takes one spin's atoms to the other's, which makes the two spins' bands the same at every k-point. None of the orders that were searched is one."]}}